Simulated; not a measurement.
{"formula": "Bi4SiSe7", "space_group": "P-3m1", "property": "point defect", "of": {"defect": "Se vacancy", "site": ["Se", "2d", "1/3", "2/3", 0.655]}, "method": {"name": "r²SCAN+rVV10 supercell at one k-point, searched from several starting structures in PBEsol, corrected for its size, and set against HSE06's band edges", "program": "VASP 6.6.1, with our DFT code for the band edges and the permittivity, and pydefect 0.10.1 for the correction", "known_error": "Seven anion vacancies' levels were 0.6 eV from measured ones on average; formation energies were 0.5 eV off for Schottky and Frenkel pairs, nearly all in halides, and a like calculation of neutral oxygen vacancies was 0.8 eV off."}, "notes": ["The remaining notes are on the crystal's structure and ground state.", "The ground state's two gaps alone don't show whether spin–orbit coupling has inverted the bands.", "Without spin–orbit coupling, the gap in r²SCAN+rVV10 of a compound of Pb, Bi or Po can be far wider than the real one, as it is in PbTe and Bi₂Te₃.", "With spin–orbit coupling a gap in r²SCAN+rVV10 is usually too narrow, unless the bands are inverted, so it needn't be nearer the real one than the gap without."], "caution": "Some of these results are doubtful; see the notes after them.", "values": {"host_band_gap_eV": 0.8, "stable_charges": null, "transition_levels": [{"charges": "+2/+1", "above_valence_band_eV": null, "below_conduction_band_eV": null}, {"charges": "+1/0", "above_valence_band_eV": null, "below_conduction_band_eV": null}], "formation_energy_with_fermi_level_at_valence_band_top_eV": {"+2": 0.38, "+1": null, "0": 1.08}, "formation_energy_with_fermi_level_in_mid_gap_eV": null, "growth_for_these_energies": {"favours_the_defect": "most", "chemical_potentials_from_elements_at_0_K_eV": {"Se": -0.73}, "in_equilibrium_with": ["the phases into which the crystal would decompose, in its place", "elemental Bi", "solid Bi₂Se₃ from the Materials Project"]}, "unpaired_electrons": {"+2": 0, "+1": 1, "0": 0}}, "structure": {"cell": {"a": 4.093, "c": 22.798}, "sites": [["Bi", "2d", "1/3", "2/3", 0.152], ["Bi", "2d", "1/3", "2/3", 0.4143], ["Si", "1a", 0, 0, 0], ["Se", "1b", 0, 0, 0.5], ["Se", "2c", 0, 0, 0.2214], ["Se", "2d", "1/3", "2/3", 0.655], ["Se", "2d", "1/3", "2/3", 0.9355]], "relaxed_in": "r²SCAN+rVV10", "starting_structure": "a calculated one from the Alexandria database"}, "ground_state": {"method": "r²SCAN+rVV10", "program": "our DFT code", "energy_above_hull_meV_per_atom": 112, "magnetic_order": "none"}, "notes_on_the_results": {"notes": ["By its imaginary polar vibration the perfect crystal would distort at 0 K, and these numbers are for the undistorted form.", "Charges from +2 to −2 were calculated, in a supercell of 84 atoms whose images lie 10.8 Å apart. There, at one mean-value k-point, away from Γ, VASP relaxed 16 defect structures with PBEsol, and then, with r²SCAN+rVV10, the best at each charge that the defect held. A relaxation stops, often at its first step in the second functional, once it is predicted to gain under 4 meV more in the first or 8 meV in the second, and that gain is counted. One that runs out of steps may have up to 50 meV left. The size correction (after Kumagai and Oba) uses a static permittivity taken as 17 to over 200 by axis. In our DFT code's perturbation theory with r²SCAN a polar vibration is imaginary, at 87i cm⁻¹, so the crystal has no static permittivity of its own, and that vibration is taken as real and very soft. Of three sites it is on the one that is lowest at a charge of 0, by 0.25 and 0.51 eV in PBEsol. Its other charges were started only there, and on another site its levels may differ. Of the four sites that Se has, only three were calculated.", "Aligned by the mean electrostatic potential, HSE06's valence-band top lies 0.14 eV below r²SCAN+rVV10's, and its conduction-band bottom 0.07 eV above r²SCAN+rVV10's, whose gap is 0.59 eV with the supercell's settings. These values leave out spin–orbit coupling, which narrows the ground state's gap by 0.49 eV. Unless it is said below, a deep level stays put while those edges move, so its depth changes by that edge's shift.", "At a charge of +2 the hole has a wide orbital made of the band's own states, so that hole's energy is counted from the valence-band top, and moves with it from r²SCAN to HSE06.", "At a charge of 0, its 3 nearest Bi (at first 2.84 Å away) move about 0.15 Å inwards. At a charge of +2, its 3 nearest Bi (at first 2.84 Å away) move about 0.15 Å outwards.", "These energies put the crystal 112 meV per atom above its competing phases of other formulas, so it is taken as level with them, which narrows the chemical potentials' range or fixes them.", "The following capture's numbers are only for information, and aren't settled, since the energy of one of its two charges isn't. At a charge of +1 the defect can capture a hole from the valence-band top, which frees 0.47 eV. The atoms then move, by 4.6 amu^½ Å in mass-weighted distance, and give 0.21 eV to phonons, so the emission peaks at 0.26 eV. Of that relaxation, 0.06 eV is the correction for the cell's size, mostly for the ions' polarisation beyond it. The motion and its forces are only those within the cell. By the forces that set off that motion, the phonons' mean energy is 11 meV, and so the Huang–Rhys factor is 19. That makes the band 0.11 eV wide at half its height in the cold, and 0.24 eV at 300 K. The two states' parabolas cross 0.08 eV up, which is the classical barrier to capture without light. Any error in HSE06's gap passes into these energies. This capture is at the level (+2/+1), 0.47 eV above the valence-band top and 0.34 eV below the conduction-band bottom. That isn't among the levels above, since the state at a charge of +1 misses being stable by 0.11 eV where it comes nearest. In that state, with one unpaired electron and 44% of the atoms' spin on three Bi, its 3 nearest Bi (at first 2.84 Å away) move about 0.05 Å outwards.", "The charge +1 may be stable, since it gives way only to a state with a further hole in a wide orbital, which so small a cell favours. So its energy and levels aren't settled. That charge may be the lowest in mid-gap, so the energy there isn't settled.", "These numbers aren't settled, and are only for information. The charges that came out stable are +2 and 0. With the Fermi level at the valence-band top, the formation energy came out at 0.84 eV at a charge of +1. Counted from the valence-band top, the runs put the level (+2/0) at 0.35 eV. In mid-gap the formation energy came out at 1.08 eV.", "No growth is in equilibrium with so unstable a crystal. Its own atoms' chemical potentials are on average 0.11 eV higher than those that are used, and one element's may be many times that, which would shift the formation energies, but not the levels."]}, "run_times": {"this_property": ["Our DFT code, r²SCAN single point, 2 runs (12 atoms): 6 s (36 k-points) and 10 s (144 k-points) on 4 vCPUs (AMD EPYC).", "Our DFT code, r²SCAN single point with band energies (12 atoms, 144 k-points, bands at 72 k-points): 12 s on 16 vCPUs (AMD EPYC).", "Our DFT code, r²SCAN single point with band energies, 2 runs (12 atoms, 144 k-points): 12 s (bands at 12 k-points) and 13 s (bands at 20 k-points) on 4 vCPUs (AMD EPYC).", "Our DFT code, HSE06 single point with band energies (12 atoms, 98 k-points, bands at 5 k-points): 4.4 min on 16 vCPUs (AMD EPYC).", "Our DFT code, r²SCAN single point with band energies (12 atoms, 98 k-points, bands at 4 k-points): 14 s on 4 vCPUs (AMD EPYC).", "Our DFT code, r²SCAN DFPT Γ-point phonons, permittivity and Born charges with their ground state (12 atoms, 144 k-points, 441-point k-mesh for the density and further k-points of its own for the field's response): 2.2 min on 16 vCPUs (AMD EPYC).", "pydefect, finite-size charge corrections, 15 runs: 3 to 4 s each on 4 vCPUs (Intel Xeon), summing to 47 s.", "Its runs, timed or not, include those on the perfect crystal, and any on an element, but not those behind its hull of competing phases."]}}